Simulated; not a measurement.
{"material": "amorphous Si₁₈Se₃₉S₂₈Te₁₅", "nominal_atomic_percent": {"S": 28.0, "Se": 39.0, "Si": 18.0, "Te": 15.0}, "how_its_cells_were_made": "A learned potential (a NEP) cooled 6 melts of about 100 atoms (starting temperature 1200 K) at 0.7 K/ps, under 0.3 GPa, and another, PET-MAD, annealed them. VASP, in r²SCAN+rVV10 without spin, then relaxed each glass's atoms and volume at 0 K. The melts were cooled under a load, which was chosen to bring six trial glasses near their measured densities. So fast a quench leaves more disorder than a real glass has, and the composition may really crystallise or unmix.", "cell": "Number 4 of 6. One cell's values scatter about the glass's.", "atoms_in_the_cell": {"S": 28, "Se": 39, "Si": 18, "Te": 15}, "structure": {"method": "A learned potential's quench, last relaxed in r²SCAN+rVV10 by our DFT code.", "cubic_cell_side_angstrom": 14.455, "positions_angstrom": {"S": [[11.9, 13.79, 13.6], [2.11, 10.02, 6.9], [8.71, 4.23, 9.01], [5.8, 10.81, 11.16], [5.45, 13.14, 2.96], [3.77, 2.52, 9.49], [6.8, 12.09, 6.24], [12.51, 1.65, 8.66], [4.1, 0.4, 11.89], [0.62, 0.38, 6.37], [4.93, 10.06, 4.58], [5.47, 6.89, 2.84], [6.4, 8.78, 7.6], [4.22, 4.03, 12.68], [13.25, 7.0, 6.16], [1.08, 14.0, 13.71], [10.2, 14.41, 10.54], [7.67, 5.84, 5.94], [13.74, 8.62, 3.33], [12.14, 5.37, 9.08], [2.15, 13.81, 9.03], [0.16, 6.7, 0.24], [2.48, 10.28, 11.69], [8.58, 11.48, 2.7], [4.14, 12.26, 13.97], [8.41, 9.07, 5.08], [12.16, 11.04, 1.47], [5.38, 13.87, 8.72]], "Se": [[9.66, 4.61, 12.67], [8.57, 0.33, 3.94], [13.81, 6.07, 12.76], [0.39, 5.11, 3.47], [13.55, 12.08, 4.66], [10.83, 10.98, 11.39], [1.06, 8.6, 13.78], [3.9, 1.09, 0.66], [6.01, 7.41, 12.5], [10.83, 4.37, 6.14], [13.71, 13.35, 10.83], [11.28, 6.04, 3.0], [7.09, 12.63, 11.54], [3.35, 7.35, 2.47], [11.63, 12.33, 3.32], [3.42, 13.4, 5.61], [11.85, 8.97, 2.04], [7.13, 10.08, 1.62], [6.98, 2.28, 11.39], [9.83, 7.66, 8.17], [12.27, 1.4, 4.85], [0.92, 10.5, 0.76], [10.61, 2.5, 1.46], [0.55, 1.98, 1.86], [9.28, 0.69, 7.25], [3.65, 5.71, 7.78], [13.47, 2.42, 12.8], [6.08, 5.2, 1.57], [5.65, 5.7, 9.08], [0.16, 3.74, 6.93], [11.79, 12.61, 7.67], [0.49, 14.16, 2.61], [6.07, 3.24, 2.92], [4.8, 8.76, 14.09], [3.8, 10.67, 8.2], [0.34, 10.09, 8.18], [1.46, 3.05, 12.84], [6.13, 2.85, 6.75], [7.53, 14.35, 0.49]], "Si": [[13.73, 0.15, 12.77], [4.67, 2.43, 11.43], [3.69, 12.92, 7.84], [6.64, 9.98, 5.86], [4.35, 10.56, 12.71], [13.49, 1.76, 6.77], [8.07, 7.77, 6.74], [7.56, 13.34, 2.54], [7.1, 4.67, 7.65], [10.24, 5.41, 8.09], [11.58, 13.12, 11.58], [3.81, 0.42, 9.79], [1.77, 1.46, 14.42], [11.06, 0.06, 8.57], [13.25, 6.66, 4.03], [13.97, 14.34, 4.62], [5.18, 12.18, 4.85], [12.79, 5.08, 7.04]], "Te": [[10.36, 2.33, 13.35], [0.39, 7.89, 9.51], [13.01, 9.94, 12.53], [3.65, 2.45, 2.85], [8.61, 12.49, 13.5], [11.67, 7.49, 12.68], [8.27, 8.66, 12.47], [12.44, 4.25, 1.54], [9.87, 13.19, 5.74], [2.85, 8.09, 10.63], [6.94, 4.44, 12.73], [8.72, 8.36, 0.68], [2.15, 6.66, 4.63], [4.4, 4.45, 5.61], [3.29, 11.02, 1.43]]}}, "density": {"method": "The volume that VASP's r²SCAN+rVV10 gave after the learned potential's quench.", "known_error": "It was about 4% under the measured density in 32 chalcogenide glasses and films.", "g_per_cm3": 3.52}, "thermal_conductivity": {"method": "Calculated by the harmonic theory of Allen and Feldman, in r²SCAN+rVV10 without spin, by our plane-wave PAW DFT code. That relaxed the cell's atoms again at its volume, to 0.003 eV/Å, and found its force constants by perturbation theory, at 300 eV and Γ. They were interpolated to 4×4×4 wavevectors. The long-ranged forces of the Born charges are left out in this cell, where the filled and empty levels at that k-point, which may be a defect's, lie within 0.5 eV, and the levels there are smeared by 0.05 eV. A mode's diffusivity sums its couplings to the others by the heat flux, and we gave that sum's delta function a Gaussian's standard deviation of 0.51 meV, which is four spacings of the lower half of the modes. The modes have Bose–Einstein statistics, and the structure is frozen at every temperature. Anharmonicity, the long free paths of sound waves, any electrons' heat and a film's interfaces are left out.", "known_error": "It usually reads low, and it failed its check on changes. For about 35 chalcogenide glasses and films at room temperature, it gave a median of about 0.75 of the measured value, and 0.6 to 1.15 for eight in ten. Most bulk selenides read about 0.7, as did Ge₂Sb₂Te₅, the best-measured film, while one laboratory's films and two Te-rich glasses mostly read high. It followed the changes among bulk Ge–Ga–Se glasses, but among like tellurides it did worse than assuming none. Other temperatures are unchecked, and many such glasses soften or crystallise below 600 K.", "at_300_k_w_per_m_k": 0.125, "along_x_y_and_z_at_300_k_w_per_m_k": [0.132, 0.123, 0.119], "by_temperature_w_per_m_k": {"100 K": 0.112, "150 K": 0.118, "200 K": 0.122, "250 K": 0.124, "300 K": 0.125, "400 K": 0.126, "500 K": 0.127, "600 K": 0.127}}, "run_times": ["r²SCAN+rVV10 relaxation, perturbation theory and Allen–Feldman sums in our DFT code (100 atoms): 829 s on 16 vCPUs (AMD EPYC)."]}